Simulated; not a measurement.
{"formula": "CrNi15Cu4", "space_group": "P4/mmm", "property": "relaxed structure and formation energy", "method": {"name": "r²SCAN", "program": "dft", "known_error": "On magnetic metals in our tests, it missed measured formation enthalpies by 0.08 eV per atom and volumes by 2% on average. Its competing phases and elements may have used any of our builds. Put on one zero, their energies agreed within 0.13 meV per atom in nine of ten, but about one magnetic run in fifty ended in another state."}, "notes": ["A learned potential took the relaxation's first steps, and DFT finished it. No distortion of lower symmetry was looked for, except any that an order of spins or orbitals brings, so the crystal may be unstable against one.", "The hull is built from a list of measured and predicted phases of these elements, in the same method. Most of those were relaxed by a learned potential and then loosely by DFT, which in a few left the potential's cell as it was.", "In our tests the cohesive energies of 22 transition metals missed by 0.4 eV per atom on average, and a compound carries its elements' errors in proportion.", "The states at the Fermi level are averaged over about 0.1 eV.", "A label such as Ni1 counts that element's sites, in the structure's order.", "The formation energy is relative to antiferromagnetic bcc Cr, ferromagnetic fcc Ni and fcc Cu.", "Our list of phases has no other structure of this formula, so none was compared.", "r²SCAN puts the magnetic metals Cr, Fe and Co too low in energy beside many of their compounds, so one that has been made can seem unstable, most of all where that element is among its competing phases. In our tests, the formation energies of CoSb, Co₂P, Zr₂Co, HfCo₂, FeGe, FeSi and Cr₃Si lay about 0.1 to 0.2 eV per atom above measured ones, but those of Pt's alloys with Cr or Fe (CrPt₃, FePt, FePt₃ and Fe₃Pt) lay about as far below.", "A non-collinear magnetic order, of which none was calculated, may be lower.", "r²SCAN can give a metal moments that are too large, or that the real one lacks, and can choose the wrong order."], "caution": "Some of these results are doubtful; see the notes after them.", "structure": {"cell": {"a": 3.504, "c": 17.51}, "sites": [["Cr", "1a", 0, 0, 0], ["Ni", "1c", 0.5, 0.5, 0], ["Ni", "2e", 0, 0.5, 0.5], ["Ni", "2h", 0.5, 0.5, 0.201], ["Ni", "2h", 0.5, 0.5, 0.4004], ["Ni", "4i", 0, 0.5, 0.1009], ["Ni", "4i", 0, 0.5, 0.3008], ["Cu", "2g", 0, 0, 0.2015], ["Cu", "2g", 0, 0, 0.4004]], "relaxed_in": "r²SCAN", "before_relaxation": {"source": "a calculated one from the Alexandria database", "space_group": "P4/mmm", "cell": {"a": 3.541, "c": 17.656}, "sites": [["Cr", "1a", 0, 0, 0], ["Ni", "1c", 0.5, 0.5, 0], ["Ni", "2e", 0, 0.5, 0.5], ["Ni", "2h", 0.5, 0.5, 0.1997], ["Ni", "2h", 0.5, 0.5, 0.3998], ["Ni", "4i", 0, 0.5, 0.0981], ["Ni", "4i", 0, 0.5, 0.2997], ["Cu", "2g", 0, 0, 0.1997], ["Cu", "2g", 0, 0, 0.3997]]}}, "values": {"formation_energy_eV_per_atom": 0.047, "energy_above_hull_meV_per_atom": 47, "cohesive_energy_eV_per_atom": 4.4, "band_gap_eV": 0.0, "states_at_fermi_level_per_eV_per_atom": 0.89, "unenhanced_sommerfeld_coefficient_mJ_per_K2_per_mol_of_atoms": 2.09, "density_g_per_cm3": 9.17, "volume_Å3_per_atom": 10.75, "magnetic_order": "ferrimagnetic", "kind_of_order_is_decided_in_this_method": false, "net_moment_μB_per_formula_unit": 7.6, "dimensions_of_bonding": 3, "is_polar": false, "nearest_neighbours_Å": {"Ni–Cu": 2.47, "Ni–Ni": 2.47, "Cr–Ni": 2.48}, "neighbours": {"Cr": "12 Ni (4 at 2.48 and 8 at 2.49 Å) [cuboctahedron]", "Ni1": "4 Cr at 2.48 Å and 8 Ni at 2.49 Å [cuboctahedron]", "Ni2, Ni3, Ni4 and Ni6": "4 Cu at 2.47 to 2.48 Å and 8 Ni at 2.47 to 2.48 Å [cuboctahedron]", "Ni5": "8 Ni (6 at 2.48 and 2 at 2.49 Å), 2 Cu at 2.48 Å and 2 Cr at 2.49 Å [cuboctahedron]", "Cu1 and Cu2": "12 Ni at 2.47 to 2.48 Å [cuboctahedron]"}, "shortest_distances_of_other_pairs_Å": {"Cu–Cu": 3.48, "Cr–Cr": 3.5, "Cr–Cu": 3.53}, "lowest_mixture_of_other_formulas": [{"formula": "Ni", "share_of_atoms": 0.75}, {"formula": "Cu", "share_of_atoms": 0.2}, {"formula": "Cr", "share_of_atoms": 0.05}], "energy_above_that_mixture_meV_per_atom": 47}, "notes_on_the_results": {"notes": ["The magnetic order is undecided, since the lowest states are too close to rank with confidence."]}, "run_times": {"relaxation_and_ground_state": ["The learned potential PET-OMat, first guess at the structure, which DFT may not use (20 atoms): 11 s on 4 vCPUs (Intel Xeon).", "r²SCAN single point, 5 runs (20 atoms): from 17 s (50 k-points, spin-polarised) to 51 s (162 k-points, spin-polarised, light settings) on 4 vCPUs (Intel Xeon), summing to 3.0 min.", "r²SCAN single point, 14 runs (spin-polarised): from 14 s (20 atoms, 196 k-points, light settings) to 4.3 min (40 atoms, 512 k-points) on 16 vCPUs (Intel Xeon), summing to 19 min.", "r²SCAN relaxation, 3 runs (spin-polarised): from 30 s (20 atoms, 256 k-points, 5 steps) to 2.4 min (20 atoms, 1,024 k-points, 4 steps) on 16 vCPUs (Intel Xeon), summing to 4.8 min.", "r²SCAN single point with band energies (40 atoms, 512 k-points, bands at 79 k-points, spin-polarised): 2.5 min on 16 vCPUs (AMD EPYC).", "Together these used 7.2 vCPU-hours."]}}